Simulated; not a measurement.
{"formula": "NbS2Cl2", "space_group": "C2/m", "property": "the band gap in LAK, TASK, mTASK or HLE17, semilocal stand-ins for a hybrid", "method": {"name": "a meta-GGA made for gaps, starting from the crystal as relaxed in r²SCAN+rVV10", "program": "VASP 6.6.1", "settings": {"functional": "mTASK"}, "run_in": "mTASK", "in_general": "Each meta-GGA is self-consistent on the ground state's structure and magnetic order, without spin–orbit coupling. In our tests against measured gaps, mean errors for s–p semiconductors and wide-gap insulators were: TASK +0.1 and −0.5 eV, mTASK +0.4 and +0.5, LAK −0.2 and −2.4, HLE17 −0.3 and −1.7, and r²SCAN −0.6 and −2.5. All were low for oxides with empty d shells, and TASK averaged −0.7 in oxides and fluorides. VASP gives the levels, and our own scripts find the band edges. Any check in GPAW calls Libxc through a wrapper of our own for LAK and HLE17, and makes some of its PAW files afresh."}, "structure": {"cell": {"a": 6.258, "b": 11.107, "c": 6.666, "beta": 110.84}, "sites": [["Nb", "4g", 0, 0.129, 0], ["S", "4i", 0.1513, 0, 0.326], ["S", "4i", 0.3448, 0, 0.1413], ["Cl", "8j", 0.2235, 0.2075, 0.769]], "relaxed_in": "r²SCAN+rVV10", "starting_structure": "a measured one from the Crystallography Open Database"}, "values": {"band_gap_in_mTASK_in_eV": 2.12, "excess_of_the_least_direct_gap_over_the_band_gap_in_mTASK_in_eV": 0}, "notes_on_the_results": {"notes": ["Band gap in mTASK, by VASP, on the structure that r²SCAN+rVV10 gave: 2.12 eV, direct, at the zone-boundary point k = (0, 1, 0.5). Here k is in the reciprocal axes of the conventional cell.", "Band gap in r²SCAN+rVV10 itself, by our DFT code in the ground state: 1.64 eV, direct, at the zone-boundary point k = (0, 1, 0.5)."]}, "run_times": {"this_calculation": ["VASP, mTASK ground state and band-edge search (10 atoms, 45 k-points): 4.9 min on 16 vCPUs (AMD EPYC)."]}}